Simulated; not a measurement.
{"layers_of": "B", "formula": "B", "series": "Only the coverage changes.", "face": "Rh(100)", "about": "Part of a network of reactions for the thermal atomic layer deposition of Rh on itself. The slab was cut from the crystal at rev-vdW-DF2's lattice (a = 3.811 Å), and is 7.6 Å thick, with its lowest 60% of atoms held. In rev-vdW-DF2 its surface energy is 14% above that of the lowest face that was tried, (111). In rev-vdW-DF2's tests of this slab with Cl, CO and an adatom, a finer k-mesh than the energies' moved an energy of adsorption by up to 0.01 eV (0.6%), a wider cell (where the site was the same) by 0.007 eV (0.4%), and more held layers by 0.02 eV (1.1%), where the percentages are of those energies' mean size.", "method": "Plane-wave PAW DFT in our DFT code. rev-vdW-DF2 made the structures and vibrations, from starts that learned potentials proposed, and r²SCAN+rVV10, optB88-vdW and RPBE are single points on those structures. optB88-vdW is close kin to rev-vdW-DF2, so their agreement shows little. RPBE has no dispersion, so it binds large fragments too weakly, to the slab and to each other. A star marks what is adsorbed. Energies are electronic, with no zero-point energy unless they say so. PET-MAD ran with D3 dispersion. The slab is Rh80, with its lowest 48 atoms held, in a cell of 1.16 nm² by 22.5 Å, with a dipole correction. Its k-mesh is 2×2 shifted for structures and 3×3 for energies, which are extrapolated from a Gaussian smearing of 0.2 eV. Each energy had a search for lower electronic states. rev-vdW-DF2's also tested for a magnet, and the other methods have spin only where it found one. Each layer is the lowest that was found with every copy whole and touching the slab, and with no atom of the slab over about 1.8 Å from its site. It has to repeat with the cell, so an order that doesn't fit is missed. Copies may not come within bonding distance, of about 1.25 single bonds, except by metal, Si or B atoms, or as bare P. Nothing here tests a layer against breaking up, or against a compound of the film.", "known_errors": ["Against 9 binding energies of H, O and small molecules on Ru, Rh and Ir, derived from measurements, the mean absolute error was 0.33 eV (29% of the mean size) in rev-vdW-DF2, 0.49 (43%) in r²SCAN+rVV10, 0.33 (29%) in optB88-vdW and 0.29 (25%) in RPBE. In rev-vdW-DF2, all of them were too strong. RPBE's error is mostly that of NH₃ and two alkanes, which it binds too weakly or not at all. In rev-vdW-DF2, 7 differences between them of over 0.2 eV (0.61 on average) were 25% off, and 100% had the right sign. So rev-vdW-DF2 missed our pass mark (0.2 eV and 25%, with differences under 50% off and 85% right in sign). Trends between faces are barely tested. No measured case had a halogen, a precursor or a large ligand, or was on Mo or a compound.", "Against the 7 densest layers seen in vacuum on Ru and Rh, the mean absolute error was 0.10 of a layer (17% of the mean size) in rev-vdW-DF2, 0.14 (23%) in r²SCAN+rVV10, 0.10 (17%) in optB88-vdW and 0.08 (14%) in RPBE. Ours end where one more molecule binds by under 30 kT, partly at assumed temperatures, and Cl's and Br's were 56% and 31% too dense in rev-vdW-DF2, though slow sticking may limit the measured ones. Against 2 measured falls of binding with coverage on Ru, the mean absolute error was 0.18 eV (41% of the mean size) in rev-vdW-DF2, 0.15 (34%) in r²SCAN+rVV10, 0.18 (40%) in optB88-vdW and 0.07 (16%) in RPBE. So rev-vdW-DF2 met our pass mark (20% in the layers, and 0.2 eV and 50% in the falls). No measured case was of a large ligand, or on Mo or a compound.", "For 42 random fragments and faces, a search twice as long from another seed differed by 0.010 eV a copy on average over 216 counts (4% of their mean change with coverage), and 0.24 at worst, where no atom of the slab had moved by over 0.8 Å. Where one had, it was 0.037 eV a copy on average over 69 counts (11% of their mean change with coverage), and 0.23 at worst.", "In 54 random cases with no spin in the narrower cells, VASP's r²SCAN+rVV10 gave the changes in a copy's mean energy with coverage within 0.011 eV of this program's on average (2.4% of their mean size), and 0.05 eV at worst."], "search": "At each count the learned potential PET-MAD began 64 to 144 relaxations, of ordered and random arrangements and of changes to the lowest. Another learned potential also ranked the lowest, with short anneals. DFT relaxed up to 4 of each count, and a lower one may exist.", "reaction": "BH3(g) → B* + 1.5 H2(g)", "how_to_read": "A further copy's energy is the mean for those added since the row before. Structures have z from the clean slab's highest atom. Only the last listed copy vibrates, with everything else still, and it needn't be a typical one.", "clean_face_in_rev-vdW-DF2": {"sides_Å": [[10.78, 0.0], [0.0, 10.78]], "repeats_of_its_smallest_cell": 16, "work_function_eV": 5.37, "highest_atoms_Å": "Rh 1.35 1.35 -1.82; Rh 1.35 4.04 -1.82; Rh 1.35 6.74 -1.82; Rh 1.35 9.43 -1.82; Rh 4.04 1.35 -1.82; Rh 4.04 4.04 -1.82; Rh 4.04 6.74 -1.82; Rh 4.04 9.43 -1.82; Rh 6.74 1.35 -1.82; Rh 6.74 4.04 -1.82; Rh 6.74 6.74 -1.82; Rh 6.74 9.43 -1.82; Rh 9.43 1.35 -1.82; Rh 9.43 4.04 -1.82; Rh 9.43 6.74 -1.82; Rh 9.43 9.43 -1.82; Rh 0.00 0.00 0.00; Rh 0.00 2.70 0.00; Rh 0.00 5.39 0.00; Rh 0.00 8.09 0.00; Rh 2.70 0.00 0.00; Rh 2.70 2.70 0.00; Rh 2.70 5.39 0.00; Rh 2.70 8.09 0.00; Rh 5.39 0.00 0.00; Rh 5.39 2.70 0.00; Rh 5.39 5.39 0.00; Rh 5.39 8.09 0.00; Rh 8.09 0.00 0.00; Rh 8.09 2.69 0.00; Rh 8.08 5.39 0.00; Rh 8.09 8.09 0.00"}, "layers": [{"copies": 1, "per_nm²": 0.9, "each_further_copy_eV": {"rev-vdW-DF2": -2.31, "r²SCAN+rVV10": -2.52, "optB88-vdW": -2.1, "RPBE": -2.02, "range": "0.50 eV, 22% of their mean size (0.42 eV without RPBE)", "signs": "agree"}, "in_rev-vdW-DF2": {"copies_by_their_bonds": {"B to 5 Rh": 1}, "bonds_to_the_slab_Å": {"B–Rh": "2.04 to 2.27"}, "mean_bader_charge_e": 0.17, "work_function_eV": 5.45, "largest_move_of_a_slab_atom_Å": 0.14, "the_last_copy's_wavenumbers_cm-1": "300 565 569", "structure_Å": "B 9.43 1.35 0.45"}}, {"copies": 3, "per_nm²": 2.6, "each_further_copy_eV": {"rev-vdW-DF2": -2.3, "r²SCAN+rVV10": -2.51, "optB88-vdW": -2.08, "RPBE": -1.99, "range": "0.52 eV, 23% of their mean size (0.43 eV without RPBE)", "signs": "agree"}, "mean_of_all_copies_eV": {"rev-vdW-DF2": -2.3, "r²SCAN+rVV10": -2.51, "optB88-vdW": -2.09, "RPBE": -2.0}, "in_rev-vdW-DF2": {"copies_by_their_bonds": {"B to 5 Rh": 3}, "bonds_to_the_slab_Å": {"B–Rh": "2.02 to 2.30"}, "to_the_nearest_other_copy_Å": "2.84 to 6.00", "mean_bader_charge_e": 0.2, "work_function_eV": 5.57, "largest_move_of_a_slab_atom_Å": 0.2, "the_last_copy's_wavenumbers_cm-1": "302 571 572", "structure_Å": "B 9.43 9.37 0.47; B 9.43 1.42 0.44; B 4.04 6.73 0.45"}}, {"copies": 6, "per_nm²": 5.2, "each_further_copy_eV": {"rev-vdW-DF2": -2.08, "r²SCAN+rVV10": -2.27, "optB88-vdW": -1.86, "RPBE": -1.76, "range": "0.51 eV, 26% of their mean size (0.41 eV without RPBE)", "signs": "agree"}, "mean_of_all_copies_eV": {"rev-vdW-DF2": -2.19, "r²SCAN+rVV10": -2.39, "optB88-vdW": -1.98, "RPBE": -1.88}, "in_rev-vdW-DF2": {"copies_by_their_bonds": {"B to 5 Rh": 6}, "bonds_to_the_slab_Å": {"B–Rh": "2.02 to 2.48"}, "to_the_nearest_other_copy_Å": "2.77", "mean_bader_charge_e": 0.24, "work_function_eV": 5.71, "largest_move_of_a_slab_atom_Å": 0.19, "the_last_copy's_wavenumbers_cm-1": "259 622 634", "structure_Å": "B 6.74 6.81 0.64; B 1.35 1.42 0.64; B 6.74 1.28 0.64; B 1.35 6.67 0.64; B 6.74 4.04 0.44; B 1.35 9.43 0.44"}}, {"copies": 9, "per_nm²": 7.7, "each_further_copy_eV": {"rev-vdW-DF2": -1.84, "r²SCAN+rVV10": -1.96, "optB88-vdW": -1.65, "RPBE": -1.52, "range": "0.44 eV, 25% of their mean size (0.31 eV without RPBE)", "signs": "agree"}, "mean_of_all_copies_eV": {"rev-vdW-DF2": -2.07, "r²SCAN+rVV10": -2.25, "optB88-vdW": -1.87, "RPBE": -1.76}, "in_rev-vdW-DF2": {"copies_by_their_bonds": {"B to 4 Rh": 7, "B to 5 Rh": 2}, "bonds_to_the_slab_Å": {"B–Rh": "1.99 to 2.23"}, "to_the_nearest_other_copy_Å": "2.79 to 2.89", "mean_bader_charge_e": 0.22, "work_function_eV": 5.72, "largest_move_of_a_slab_atom_Å": 0.24, "the_last_copy_is_bonded": "B to 5 Rh", "the_last_copy's_wavenumbers_cm-1": "271 680 682", "structure_Å": "B 9.51 6.74 0.37; B 4.01 4.15 0.87; B 4.01 9.33 0.87; B 9.46 4.00 0.87; B 9.46 9.48 0.87; B 6.67 6.74 0.94; B 1.27 1.35 0.95; B 6.81 1.35 0.92; B 4.03 1.35 0.29"}}, {"copies": 12, "per_nm²": 10.3, "mean_of_all_copies_eV": {"rev-vdW-DF2": -1.96, "r²SCAN+rVV10": -2.1, "optB88-vdW": -1.76, "RPBE": -1.67}, "in_rev-vdW-DF2": {"copies_by_their_bonds": {"B to 4 Rh": 7, "B to 5 Rh": 3, "B to 6 Rh": 2}, "bonds_to_the_slab_Å": {"B–Rh": "1.98 to 2.65"}, "to_the_nearest_other_copy_Å": "2.10 to 3.27", "contacts_of_bonding_length_between_copies": {"B–B": 1}, "copies_under_a_slab_atom": 3, "mean_bader_charge_e": 0.26, "work_function_eV": 5.53, "largest_move_of_a_slab_atom_Å": 1.2, "the_last_copy_is_bonded": "B to 5 Rh", "the_last_copy's_wavenumbers_cm-1": "205 620 676", "structure_Å": "B 4.00 6.69 1.04; B 4.01 1.37 1.00; B 9.53 6.71 1.00; B 2.70 8.09 -1.63; B 6.82 3.97 0.90; B 1.25 9.43 0.98; B 1.15 1.47 0.33; B 10.70 2.72 -0.83; B 1.39 4.20 1.18; B 6.74 6.74 0.26; B 6.77 9.45 0.96; B 6.83 1.39 0.59"}}, {"copies": 16, "per_nm²": 13.8, "mean_of_all_copies_eV": {"rev-vdW-DF2": -1.95, "r²SCAN+rVV10": -2.09, "optB88-vdW": -1.78, "RPBE": -1.69}, "in_rev-vdW-DF2": {"copies_by_their_bonds": {"B to 4 Rh": 8, "B to 6 Rh": 7, "B to 7 Rh": 1}, "bonds_to_the_slab_Å": {"B–Rh": "2.03 to 2.48"}, "to_the_nearest_other_copy_Å": "1.87 to 3.19", "contacts_of_bonding_length_between_copies": {"B–B": 1}, "copies_under_a_slab_atom": 1, "mean_bader_charge_e": 0.18, "work_function_eV": 5.65, "largest_move_of_a_slab_atom_Å": 1.52, "the_last_copy_is_bonded": "B to 6 Rh", "the_last_copy's_wavenumbers_cm-1": "462 540 590", "structure_Å": "B 10.71 1.39 1.49; B 5.37 6.80 1.36; B 5.34 1.28 1.34; B 10.71 6.75 1.49; B 2.73 8.11 -1.29; B 8.04 4.07 1.45; B 2.64 9.45 1.48; B 2.63 1.35 -0.23; B 2.65 6.63 -0.16; B 10.77 4.07 -0.24; B 5.36 4.04 -0.23; B 2.66 4.01 1.51; B 8.07 6.74 -0.25; B 10.69 9.47 -0.17; B 7.92 9.45 1.34; B 8.06 1.41 -0.26"}}, {"copies": 19, "per_nm²": 16.3, "mean_of_all_copies_eV": {"rev-vdW-DF2": -1.93, "r²SCAN+rVV10": -2.07, "optB88-vdW": -1.75, "RPBE": -1.68}, "in_rev-vdW-DF2": {"copies_by_their_bonds": {"B to 6 Rh": 11, "B to 4 Rh": 8}, "bonds_to_the_slab_Å": {"B–Rh": "2.02 to 2.32"}, "to_the_nearest_other_copy_Å": "1.78 to 3.18", "contacts_of_bonding_length_between_copies": {"B–B": 2}, "copies_under_a_slab_atom": 5, "mean_bader_charge_e": 0.18, "work_function_eV": 5.68, "largest_move_of_a_slab_atom_Å": 1.6, "the_last_copy_is_bonded": "B to 4 Rh", "the_last_copy's_wavenumbers_cm-1": "464 514 536", "structure_Å": "B 5.40 4.08 -0.10; B 5.41 10.68 -0.80; B 8.08 4.13 1.58; B 2.70 5.30 -1.03; B 8.08 5.47 -0.94; B 8.03 9.45 1.53; B 2.67 1.44 -0.17; B 10.77 1.35 1.60; B 10.77 3.99 -0.13; B 2.69 4.05 1.63; B 2.70 9.52 1.57; B 5.45 6.86 1.46; B 8.08 8.02 -0.92; B 10.75 9.50 -0.13; B 2.69 8.21 -1.01; B 2.69 6.77 0.04; B 10.70 6.76 1.53; B 8.10 1.44 -0.14; B 5.37 1.42 1.62"}}, {"copies": 23, "per_nm²": 19.8, "mean_of_all_copies_eV": {"rev-vdW-DF2": -1.87, "r²SCAN+rVV10": -1.99, "optB88-vdW": -1.67, "RPBE": -1.61}, "in_rev-vdW-DF2": {"copies_by_their_bonds": {"B to 6 Rh": 15, "B to 4 Rh": 8}, "bonds_to_the_slab_Å": {"B–Rh": "2.01 to 2.45"}, "to_the_nearest_other_copy_Å": "1.76 to 3.14", "contacts_of_bonding_length_between_copies": {"B–B": 7}, "copies_under_a_slab_atom": 11, "mean_bader_charge_e": 0.16, "work_function_eV": 5.62, "largest_move_of_a_slab_atom_Å": 1.74, "the_last_copy_is_bonded": "B to 6 Rh", "the_last_copy's_wavenumbers_cm-1": "445 520 600", "structure_Å": "B 9.27 2.60 -0.09; B 9.43 0.03 1.71; B 1.23 2.60 1.68; B 3.97 0.04 1.66; B 1.33 8.13 1.81; B 2.80 5.31 -0.80; B 4.05 8.06 0.16; B 3.81 2.69 -0.06; B 5.39 2.65 -0.94; B 9.63 8.15 -0.01; B 1.32 5.37 0.19; B 2.60 8.15 -0.93; B 8.13 5.34 -0.89; B 9.36 5.36 1.72; B 6.62 2.69 1.70; B 6.78 8.13 1.74; B 8.08 8.19 -0.93; B 4.02 5.35 1.88; B 6.76 0.06 -0.03; B -0.09 5.32 -0.88; B 6.54 5.40 0.01; B 5.48 8.15 -0.85; B 1.26 0.02 -0.13"}}, {"copies": 24, "per_nm²": 20.7, "mean_of_all_copies_eV": {"rev-vdW-DF2": -1.83, "r²SCAN+rVV10": -1.94, "optB88-vdW": -1.62, "RPBE": -1.57}, "in_rev-vdW-DF2": {"copies_by_their_bonds": {"B to 6 Rh": 16, "B to 4 Rh": 8}, "bonds_to_the_slab_Å": {"B–Rh": "2.02 to 2.44"}, "to_the_nearest_other_copy_Å": "1.76 to 3.15", "contacts_of_bonding_length_between_copies": {"B–B": 8}, "copies_under_a_slab_atom": 10, "mean_bader_charge_e": 0.15, "work_function_eV": 5.61, "largest_move_of_a_slab_atom_Å": 1.76, "the_last_copy_is_bonded": "B to 6 Rh", "the_last_copy's_wavenumbers_cm-1": "378 518 674", "structure_Å": "B 9.35 2.59 -0.07; B 9.43 0.06 1.77; B 1.26 2.62 1.76; B 4.01 0.03 1.71; B 1.34 8.14 1.81; B 2.82 5.30 -0.77; B 4.05 8.06 0.17; B 3.83 2.69 -0.04; B 5.40 2.64 -0.93; B 9.42 8.14 0.18; B 1.33 5.34 0.21; B 2.63 8.16 -0.91; B 8.11 5.33 -0.85; B 9.35 5.33 1.77; B 6.65 2.67 1.69; B 6.71 8.11 1.83; B 7.97 8.18 -0.85; B 4.03 5.34 1.91; B 6.79 0.02 -0.02; B 10.68 5.29 -0.86; B 6.53 5.39 0.03; B 5.48 8.13 -0.84; B 1.31 0.08 -0.08; B 10.87 8.17 -0.84"}}, {"copies": 27, "per_nm²": 23.2, "mean_of_all_copies_eV": {"rev-vdW-DF2": -1.53, "r²SCAN+rVV10": -1.6, "optB88-vdW": -1.35, "RPBE": -1.28}, "in_rev-vdW-DF2": {"copies_by_their_bonds": {"B to 5 Rh": 7, "B to 3 Rh": 6, "B to 4 Rh": 6, "B to 6 Rh": 3, "B to 1 Rh": 2, "B to 2 Rh": 2, "B to 7 Rh": 1}, "bonds_to_the_slab_Å": {"B–Rh": "1.99 to 2.66"}, "to_the_nearest_other_copy_Å": "1.62 to 2.77", "contacts_of_bonding_length_between_copies": {"B–B": 25}, "copies_under_a_slab_atom": 9, "mean_bader_charge_e": 0.12, "work_function_eV": 5.35, "largest_move_of_a_slab_atom_Å": 1.67, "the_last_copy_is_bonded": "B to 4 Rh", "the_last_copy's_wavenumbers_cm-1": "330 388 762", "structure_Å": "B 1.06 1.10 1.87; B -0.54 1.25 2.07; B 2.86 3.24 2.27; B 2.56 1.56 2.22; B 4.08 1.82 1.65; B 9.24 2.53 2.09; B 4.15 4.04 1.25; B 9.00 4.10 1.74; B 2.84 4.87 2.27; B 9.15 5.70 2.11; B 1.39 9.50 0.55; B 1.04 7.00 1.98; B 10.76 5.35 -1.49; B 2.57 6.54 2.25; B 4.38 9.45 0.39; B 5.31 0.10 -0.71; B 8.94 9.39 0.33; B 10.21 6.93 2.17; B 6.81 0.94 0.29; B 8.24 0.12 -0.62; B 6.81 4.08 0.31; B 0.05 8.11 -1.69; B 6.93 9.46 2.12; B 7.00 7.41 0.13; B 5.39 7.99 -0.73; B 1.45 4.02 1.34; B 4.09 6.41 1.64"}}], "denser_layers": "The search stopped at our limit of 24 copies a nm². The last rows may lie past any real saturation.", "unevenness": "In rev-vdW-DF2 these counts lie above patches of a thinner and a denser layer: 12 (0.61 eV a cell). Either the copies gather into islands, or the denser layer rebuilds the face, or the cell or the search missed a lower arrangement.", "whether_the_methods_agree_on_further_copies": {"margin_eV": 0.05, "on_each_member's_sign": {"agree": 4, "disagree": 0}, "on_each_pair's_order": {"agree": 5, "disagree": 0, "too_close_to_tell": 1}}, "doubts": ["Some of these results are doubtful; see the notes after them."], "notes_on_the_results": {"doubts": ["With 12, 16, 19, 23, 24, 27 in the cell, atoms of the slab move by up to 1.8 Å, which the listed structures don't show. So those energies include a lifting of atoms or a rebuilding of the face, which wasn't searched for itself. They can lie several eV a cell above the lowest, so no further copy's energy is listed between such a row and the next.", "With 16, 19, 23, 24 in the cell, the slab's top atoms have slid sideways together, by up to 1.4 Å. Whether a thicker slab would do so wasn't tested."]}, "run_times": ["a search for a fragment's layers with the learned potential PET-MAD (107 atoms): 6,238 s on 16 vCPUs (Intel Xeon).", "anneals by molecular dynamics, and relaxations with a learned potential, and not DFT, 10 runs (81 to 107 atoms): 102 to 146 s each on one shared H100.", "relaxations with a learned potential, and not DFT, 10 runs (81 to 107 atoms): 1 to 3 s each on one shared H100.", "rev-vdW-DF2 relaxation of a slab in our DFT code, 38 runs (80 to 107 atoms): 50 to 542 s each on 16 vCPUs (AMD EPYC, Intel Xeon).", "rev-vdW-DF2 single point on a slab in our DFT code, with a search for lower electronic states, 12 runs (80 to 107 atoms): 26 to 1,015 s each on 16 vCPUs (AMD EPYC, Intel Xeon).", "r²SCAN+rVV10 single point on a slab in our DFT code, with a search for lower electronic states, 11 runs (80 to 107 atoms): 181 to 420 s each on 16 vCPUs (AMD EPYC, Intel Xeon).", "optB88-vdW single point on a slab in our DFT code, with a search for lower electronic states, 11 runs (80 to 107 atoms): 59 to 172 s each on 16 vCPUs (AMD EPYC, Intel Xeon).", "RPBE single point on a slab in our DFT code, with a search for lower electronic states, 11 runs (80 to 107 atoms): 41 to 60 s each on 16 vCPUs (AMD EPYC, Intel Xeon).", "rev-vdW-DF2 force constants of an adsorbate by finite differences in our DFT code, 10 runs (81 to 107 atoms): 97 to 435 s each on 16 vCPUs (AMD EPYC, Intel Xeon)."]}